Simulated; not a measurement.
{"formula": "Ni2Ta9S6", "space_group": "P-62m", "property": "relaxed structure and formation energy", "method": {"name": "r²SCAN", "program": "dft", "known_error": "On compounds other than oxides and halides in our tests, it missed measured formation enthalpies by 0.06 eV per atom and volumes by 1.6% on average. Its competing phases and elements may have used any of our builds. Put on one zero, their energies agreed within 0.13 meV per atom in nine of ten, but about one magnetic run in fifty ended in another state."}, "notes": ["A learned potential took the relaxation's first steps, and DFT finished it. No distortion of lower symmetry was looked for, except any that an order of spins or orbitals brings, so the crystal may be unstable against one.", "The values with spin–orbit coupling rest on a further run, with no atom moved. All the others leave it out.", "The hull is built from a list of measured and predicted phases of these elements, in the same method. Most of those were relaxed by a learned potential and then loosely by DFT, which in a few left the potential's cell as it was.", "In our tests the cohesive energies of 22 transition metals missed by 0.4 eV per atom on average, and a compound carries its elements' errors in proportion.", "The states at the Fermi level are averaged over about 0.1 eV.", "A label such as Ta1 counts that element's sites, in the structure's order.", "The formation energy is relative to ferromagnetic fcc Ni, bcc Ta and orthorhombic S₈.", "Our list of phases has no other structure of this formula, so none was compared."], "values": {"formation_energy_eV_per_atom": -0.844, "energy_above_hull_meV_per_atom": 0, "cohesive_energy_eV_per_atom": 6.65, "band_gap_eV": 0.0, "states_at_fermi_level_per_eV_per_atom": 0.33, "unenhanced_sommerfeld_coefficient_mJ_per_K2_per_mol_of_atoms": 0.78, "density_g_per_cm3": 10.66, "volume_Å3_per_atom": 17.76, "magnetic_order": "none", "formation_energy_with_spin_orbit_eV_per_atom": -0.844, "band_gap_with_spin_orbit_eV": 0.0, "states_at_fermi_level_with_spin_orbit_per_eV_per_atom": 0.34, "dimensions_of_bonding": 3, "is_polar": false, "nearest_neighbours_Å": {"Ta–S": 2.39, "Ni–Ta": 2.49}, "neighbours": {"Ni": "9 Ta (6 at 2.49 and 3 at 2.97 Å)", "Ta1": "3 S (2 at 2.51 and 1 at 2.53 Å), 2 Ni at 2.97 Å and 10 Ta (4 at 3.07, 4 at 3.13 and 2 at 3.39 Å)", "Ta2": "3 S (1 at 2.39 and 2 at 2.52 Å), 2 Ni at 2.49 Å and 9 Ta at 3.07 to 3.50 Å", "S1": "5 Ta (4 at 2.52 and 1 at 2.53 Å)", "S2": "4 Ta (2 at 2.39 and 2 at 2.51 Å)"}, "shortest_distances_of_other_pairs_Å": {"Ni–Ni": 3.39}, "lowest_mixture_of_other_formulas": [{"formula": "Ta3S2", "space_group": "Aem2", "share_of_atoms": 0.765, "formation_energy_eV_per_atom": -0.88, "structure_is_from": "the Materials Project"}, {"formula": "TaNi3", "space_group": "I4/mmm", "share_of_atoms": 0.157, "formation_energy_eV_per_atom": -0.341, "structure_is_from": "the Materials Project"}, {"formula": "Ta2S3", "space_group": "P6_322", "share_of_atoms": 0.078, "formation_energy_eV_per_atom": -1.215, "structure_is_by_analogy": true}], "energy_above_that_mixture_meV_per_atom": -23}, "structure": {"cell": {"a": 10.145, "c": 3.387}, "sites": [["Ni", "2c", "1/3", "2/3", 0], ["Ta", "3f", 0.4538, 0, 0], ["Ta", "6k", 0.199, 0.737, 0.5], ["S", "3f", 0.7037, 0, 0], ["S", "3g", 0.2712, 0, 0.5]], "relaxed_in": "r²SCAN", "before_relaxation": {"source": "a calculated one from the Materials Project", "space_group": "P-62m", "cell": {"a": 10.15, "c": 3.386}, "sites": [["Ni", "2c", "1/3", "2/3", 0], ["Ta", "3f", 0.4541, 0, 0], ["Ta", "6k", 0.1988, 0.7372, 0.5], ["S", "3f", 0.704, 0, 0], ["S", "3g", 0.2715, 0, 0.5]]}}, "notes_on_the_results": {"notes": ["Through its 3 S, Ta1 shares corners with 10 Ta (Ta–S–Ta 75 to 85°). Through its 3 S, Ta2 shares an edge with 1 Ta, and corners with 9 Ta (Ta–S–Ta 75 to 151°). That count leaves out Ni.", "The relaxed crystal is itself among the listed phases, one from the Materials Project, and the Materials Project or the COD lists a sample in its space group.", "No lower state came from starting with parallel or opposed spins. The first, coarse run had moments, which died in the relaxation."]}, "run_times": {"relaxation_and_ground_state": ["r²SCAN single point, 7 runs (17 atoms): from 23 s (176 k-points, light settings) to 45 s (375 k-points) on 4 vCPUs (AMD EPYC), summing to 4.1 min.", "r²SCAN single point, 4 runs (spin-polarised, light settings): from 16 s (17 atoms, 176 k-points) to 70 s (34 atoms, 88 k-points) on 16 vCPUs (AMD EPYC), summing to 2.7 min.", "r²SCAN relaxation, 2 runs (17 atoms, 176 k-points, spin-polarised, 6 steps): 30 to 32 s each on 16 vCPUs (AMD EPYC).", "r²SCAN single point with band energies (17 atoms, 192 k-points, bands at 104 k-points): 29 s on 16 vCPUs (AMD EPYC).", "r²SCAN single point with density of states (17 atoms, 81 k-points, 648-point k-mesh for the density of states): 17 s on 16 vCPUs (AMD EPYC).", "r²SCAN+SOC single point with density of states (17 atoms, 81 k-points, 648-point k-mesh for the density of states): 52 s on 16 vCPUs (AMD EPYC).", "Together these used 1.7 vCPU-hours."]}}